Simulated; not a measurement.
{"reaction": "SbCl3(SMe2) → SbCl3 + Me2S", "what": "Loss of SMe2 from trichloro(dimethyl sulfide)antimony as a neutral molecule, in the gas", "ligands": {"SMe2": "dimethyl sulfide"}, "about": "Each species is calculated as one uncharged molecule in vacuum, in its lowest form found, whatever its form in a real solid, liquid or vapour. Molecules are chosen to fill series, and some have never been made.", "series": ["Loss of SMe2 from MCl3(SMe2) as a neutral molecule, in the gas", "Loss of L from SbCl3L as a neutral molecule, in the gas"], "method": {"program": "The DFT code, in Gaussian basis sets, with all electrons and scalar relativity (X2C).", "structures": "Shapes, conformers and spins were searched with the learned potential OrbMol-v2. The lowest few of each spin were then relaxed in PBE0-D3(BJ), which also gave the harmonic vibrations. That used x2c-TZVPPall on C and H, and the energies' basis on other atoms.", "energies": "Single points on those structures, each with a search for lower electronic states, in x2c-TZVPPall (quadruple zeta from K on) with added diffuse functions, and with no counterpoise correction. Open shells are unrestricted, and so is a singlet where that lowers it. Each species has the spin that is lowest in ωB97M-V, which is the main method. ωB97M(2) is a double hybrid.", "CCSD(T)": "On restricted Hartree–Fock orbitals, in x2c-TZVPPall, plus MP2's change on going to x2c-QZVPPall with added diffuse functions. Hf to Hg instead have cc-pwCVTZ-PP and cc-pwCVQZ-PP, with core potentials. The valence is correlated, with any shells just under it, and the rest is frozen. It isn't extrapolated to a complete basis.", "thermal_terms": "An ideal gas at 1 bar, of rigid rotors with PBE0-D3(BJ)'s unscaled harmonic vibrations. The entropy of modes under about 100 cm⁻¹ is damped by Grimme's formula. Only one conformer counts, so entropies and free energies of floppy molecules are rough. All the methods share these terms, and the spin–orbit shift.", "charges_and_bond_orders": "Intrinsic charges and spin populations come from the DFT code's own form of intrinsic atomic orbitals, and bond orders are Wiberg–Mayer indices in similar orbitals.", "spin_orbit_coupling": "Its shift is that of self-consistent two-component PBE0, in a triple-zeta basis with spin–orbit core potentials on heavy atoms. A light degenerate radical has its first-order lowering instead, and a free F, Cl or Br atom has its hydride's shift plus that lowering (an atom's from the DFT code's built-in PBE atom)."}, "check_against_measurements": "This reaction counts as unchecked, as the check had too few cases like it. On 25 measured binding enthalpies of neutral ligands (mostly CO on transition metals, and amines and ethers on group 13), ωB97M-V is off by a mean of 13 kJ/mol (12%), and misses the marks that were set beforehand.", "check_of_the_search": "Of 139 random reactions that were searched again, with 2.5 times the effort and other random starts, 0 of 263 species and 2 of 32 saddles came out over 4 kJ/mol lower. The largest fall in a barrier was 41 kJ/mol (13%). The reaction enthalpies moved by a mean of 0.1 kJ/mol (0.04%). That leaves out 1 whose repeat hadn't ended.", "products_less_reactants": {"enthalpy_at_298_K_kJ_per_mol": {"ωB97M-V": 37.6, "PBE0-D3(BJ)": 44.3, "r²SCAN-D4": 41.3, "ωB97M(2)": 36.8, "CCSD(T)": 36.7}, "agreement": "The 5 values agree on its sign. They span 8 kJ/mol, or 20% of ωB97M-V's.", "its_parts_kJ_per_mol": {"ωB97M-V electronic energy": 43.5, "spin–orbit shift": -0.2, "PBE0-D3(BJ) zero-point energy": -3.7, "heating to 298 K": -2.0}, "PBE0-D3(BJ)_entropy_at_298_K_J_per_mol_K": 144, "ωB97M-V_Gibbs_energy_at_1_bar_kJ_per_mol": {"298 K": -5, "500 K": -37, "700 K": -69}, "D3(BJ)_dispersion's_part_of_PBE0's_value_kJ_per_mol": 18.2}, "the_broken_bond_in_PBE0-D3(BJ)": {"ligand": "SMe2", "distances_Å": {"Sb–S": 3.088}, "bond_order": 0.2, "relaxed_force_constant_N_per_m": 21, "ligand's_intrinsic_charge_e": 0.14, "ligand's_Bader_charge_e": 0.09, "electronic_energy_to_part_the_unrelaxed_fragments_kJ_per_mol": 55, "their_relaxation_afterwards_kJ_per_mol": {"the rest": -4, "the ligand": -1}}, "ceilings_on_the_rate": {"method": "A rough ceiling, as no path was searched: the equilibrium constant, times the rate at which the two products would rejoin if every collision of hard spheres 5 Å across did so, and at most kT/h. A barrier to rejoining, a change of spin or the need to line up makes the real rate lower, perhaps by powers of ten. It's the forward rate alone, in the high-pressure limit, so a small molecule at a reactor's pressure can be far slower, and a surface far faster. The rates aren't checked against measurements, and an error of 10 kJ/mol changes one 8-fold at 300 °C. The methods share their entropies, whose error can be tenfold too, and isn't in the spread.", "200 °C": {"log10_of_the_rate_per_s": {"ωB97M-V": 13.0, "PBE0-D3(BJ)": 12.7, "r²SCAN-D4": 13.0, "ωB97M(2)": 13.0, "CCSD(T)": 13.0}, "spread_across_methods_in_powers_of_ten": 0.3, "at the cap that kT/h sets": ["ωB97M-V", "r²SCAN-D4", "ωB97M(2)", "CCSD(T)"]}, "300 °C": "In every method it's at the cap that kT/h sets, 10^13.1 per s, so the energies don't limit it.", "400 °C": "In every method it's at the cap that kT/h sets, 10^13.1 per s, so the energies don't limit it."}, "species": [{"species": "SbCl3(SMe2)", "name": "trichloro(dimethyl sulfide)antimony", "formula": "C2H6Cl3SSb", "spin": "singlet", "starts_relaxed": {"by the learned potential": 32, "by DFT, until clearly higher": 3}, "in_PBE0-D3(BJ)": {"bonds_to_the_centre": [{"ligand": "Cl", "count": 1, "distances_Å": {"Sb–Cl": 2.378}, "bond_order": 0.77, "relaxed_force_constant_N_per_m": 176, "ligand's_intrinsic_charge_e": -0.41}, {"ligand": "Cl", "count": 2, "distances_Å": {"Sb–Cl": 2.349}, "bond_order": 0.83, "relaxed_force_constant_N_per_m": 200, "ligand's_intrinsic_charge_e": -0.38}, {"ligand": "SMe2", "count": 1, "distances_Å": {"Sb–S": 3.088}, "bond_order": 0.2, "relaxed_force_constant_N_per_m": 21, "ligand's_intrinsic_charge_e": 0.14}], "angles_degrees": {"Cl–Sb–Cl": [94, 98], "Cl–Sb–S": [80, 82, 172]}, "centre's_charge_e": {"intrinsic": 1.04, "Bader": 1.6}, "dipole_moment_D": 5.1, "highest_filled_level_eV": -7.15, "orbital_gap_eV": 5.42, "zero_point_energy_kJ_per_mol": 211.5, "entropy_at_298_K_J_per_mol_K": 477, "strongest_harmonic_infrared_bands_[cm⁻¹,km/mol]": [[329, 136], [345, 65], [365, 28], [1464, 24], [3058, 31]], "atoms_Å": "Sb 0.000 0.000 0.000; Cl -2.134 -1.022 0.241; Cl 0.946 -1.167 1.806; Cl -0.626 1.958 1.153; C 2.431 2.943 -0.601; S 2.781 1.337 0.122; C 2.944 1.795 1.848; H 1.533 3.373 -0.157; H 3.281 3.610 -0.459; H 2.275 2.794 -1.668; H 3.788 2.472 1.974; H 3.125 0.877 2.404; H 2.023 2.255 2.206"}}, {"species": "SbCl3", "name": "antimony trichloride", "formula": "Cl3Sb", "spin": "singlet", "starts_relaxed": {"by the learned potential": 16, "by DFT, until clearly higher": 3}, "in_PBE0-D3(BJ)": {"bonds_to_the_centre": [{"ligand": "Cl", "count": 3, "distances_Å": {"Sb–Cl": 2.334}, "bond_order": 0.87, "relaxed_force_constant_N_per_m": 217, "ligand's_intrinsic_charge_e": -0.36}], "angles_degrees": {"Cl–Sb–Cl": [97]}, "centre's_charge_e": {"intrinsic": 1.07, "Bader": 1.61}, "dipole_moment_D": 2.52, "highest_filled_level_eV": -8.58, "orbital_gap_eV": 6.59, "zero_point_energy_kJ_per_mol": 8.9, "entropy_at_298_K_J_per_mol_K": 338, "strongest_harmonic_infrared_bands_[cm⁻¹,km/mol]": [[120, 2], [149, 4], [361, 160], [384, 23]], "atoms_Å": "Sb 0.000 0.000 0.000; Cl -1.268 1.504 1.255; Cl 0.190 1.301 -1.928; Cl 2.081 0.519 0.920"}}, {"species": "Me2S", "name": "dimethyl sulfide", "formula": "C2H6S", "smiles": "CSC", "spin": "singlet"}], "run_times": ["search over shapes, conformers and spins, with the learned potential OrbMol-v2, 3 runs (4 to 13 atoms): 13 to 76 s each on 4 vCPUs (AMD EPYC, Intel Xeon).", "PBE0-D3(BJ) relaxations and vibrations, in the DFT code (13 atoms): 271 s on 8 vCPUs (Intel Xeon).", "single points in four functionals, with PBE0's charges and bond orders, in the DFT code (13 atoms): 123 s on 8 vCPUs (Intel Xeon).", "PBE0-D3(BJ) relaxations and vibrations, in the DFT code, 2 runs (4 to 9 atoms): 12 to 112 s each on 4 vCPUs (AMD EPYC).", "single points in four functionals, with PBE0's charges and bond orders, in the DFT code, 2 runs (4 to 9 atoms): 29 to 48 s each on 4 vCPUs (AMD EPYC).", "PBE0 single points without and with spin–orbit coupling, in the DFT code, 3 runs (4 to 13 atoms): 4 to 19 s each on 4 vCPUs (AMD EPYC).", "CCSD(T) in a triple-zeta basis, and MP2 in a quadruple-zeta one, in the DFT code (13 atoms): 206 s on 16 vCPUs (AMD EPYC).", "CCSD(T) in a triple-zeta basis, and MP2 in a quadruple-zeta one, in the DFT code, 2 runs (4 to 9 atoms): 10 to 18 s each on 8 vCPUs (AMD EPYC).", "PBE0-D3(BJ) single points of the two unrelaxed fragments, in the DFT code (4 atoms): 13 s on 4 vCPUs (AMD EPYC)."]}